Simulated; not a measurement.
{"formula": "AgZnNi2F8", "space_group": "C2/m", "property": "effective masses", "method": {"name": "r²SCAN+U without spin–orbit coupling or phonons, as the bare bands' conductivity masses, averaged over each edge's carriers at 300 K", "program": "The DFT code and BoltzTraP2 26.3.1"}, "notes": ["A carrier's mass is the harmonic mean over directions.", "The distance to the next band is the least at one k-point, among the states within 0.1 eV of the edge.", "The moments are held in their order, which a real crystal may have lost at 300 K. Another order, even of nearly the same energy, can halve or double a heavy mass.", "Values are capped at 50 mₑ. A heavier mass is only rough, and the interpolation's noise can make it far too light.", "These masses can depend strongly on the U, and with the same U two codes differed by a quarter in one of our tests. Real carriers in such a crystal may hop as small polarons, which are left out.", "The remaining notes are on the crystal's structure and ground state.", "r²SCAN+U can choose the wrong magnetic order, or give one to a crystal that really has none."], "caution": "Some of these results are doubtful; see the notes after them.", "values": {"electron_mass_mₑ": 3.0, "electron_masses_by_direction_mₑ": {"along b": 1.1, "along a": 10, "normal to the ab plane": "over 50"}, "electron_density_of_states_mass_mₑ": 4.8, "effective_density_of_conduction_states_at_300_K_per_cm3": 2.6e+20, "distance_to_the_next_conduction_band_of_its_spin_eV": 3.5, "hole_mass_mₑ": 15, "hole_masses_by_direction_mₑ": {"along b": 10, "at 2° from c": 15, "at 2° from the normal to the bc plane": 35}, "hole_density_of_states_mass_mₑ": 15, "effective_density_of_valence_states_at_300_K_per_cm3": 1.5e+21, "distance_to_the_next_valence_band_of_its_spin_eV": 0.2}, "structure": {"cell": {"a": 6.753, "b": 6.711, "c": 6.414, "beta": 92.6}, "sites": [["Ag", "2a", 0, 0, 0], ["Zn", "2c", 0, 0, 0.5], ["Ni", "4i", 0.498, 0, 0.2582], ["F", "4g", 0, 0.3171, 0], ["F", "4h", 0, 0.3054, 0.5], ["F", "4i", 0.2022, 0, 0.2612], ["F", "4i", 0.2131, 0, 0.7174]], "relaxed_in": "r²SCAN+U (U = 2.4 eV on Ni)", "starting_structure": "a calculated one from the Alexandria database"}, "ground_state": {"method": "r²SCAN+U", "program": "dft", "energy_above_hull_meV_per_atom": 36, "magnetic_order": "antiferromagnetic", "kind_of_order_is_decided_in_this_method": false}, "notes_on_the_results": {"notes": ["Electrons: 1.12 mₑ along b, 10.3 along a and 640 normal to the ab plane, with a harmonic mean of 3.04. Their density-of-states mass, with all bands and valleys, is 4.80 mₑ. At the edge's own wavevector, the next band of its spin lies 3.60 eV higher. Among the states within 0.1 eV of the edge, that vertical distance falls to about 3.50 eV.", "The gap of these bands, 0.66 eV, is well under HSE06's, 2.31, but HSE06 can overstate the gaps of such compounds, so either may be the nearer.", "The magnetic cell is twice as large as the crystal's primitive cell. That folds the bands, so the next band can be the same one, brought from another wavevector.", "The remaining notes are on the crystal's structure and ground state.", "The magnetic order is undecided, since the lowest states are too close to rank with confidence.", "The gap depends on the order: in r²SCAN+U and on the same k-points, another state, with a net moment of 3.0 μB per formula unit, has a gap that is 0.07 eV narrower.", "The crystal has moments on Ag, which has no U, and in our tests on such compounds the gap in r²SCAN+U was typically a third of HSE06's."], "on_the_method": {"known_error": "We have no test on magnets or on bands as narrow as its electrons' and holes', whose masses depend strongly on the functional and the U, and whose real carriers often hop as small polarons."}}, "run_times": {"this_property": ["r²SCAN+U single point with band energies, 5 runs (24 atoms, 128 k-points, spin-polarised): from 25 s (bands at 1 k-point) to 78 s (bands at 320 k-points) on 16 vCPUs (AMD EPYC), summing to 4.6 min.", "BoltzTraP2, band interpolation and Boltzmann transport (24 atoms, 8 bands, 315 irreducible k-points): 5 s on 4 vCPUs (Intel Xeon).", "Together these used 74 vCPU-minutes."]}}